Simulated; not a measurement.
{"material": "amorphous Si₇₀B₃₀ oxide", "family": "silicate glasses and oxynitrides", "design": {"base": "Si", "second": "B", "second_percent": 30, "third": null, "third_percent": 0, "fourth": null, "fourth_percent": 0, "nitrogen": 0}, "nominal_atomic_percent": {"B": 10.53, "O": 64.91, "Si": 24.56}, "method": "One cell of this glass, which learned potentials quenched from the melt and DFT then relaxed. One cell's values scatter about the glass's. Springs kept the hot anions from pairing. So fast a quench leaves more disorder than a real glass has, and the composition may really crystallise or unmix. VASP then calculated the cells in r²SCAN+rVV10 at one k-point, without spin. A cell counts as relaxed if no force is over 0.15 eV/Å. A learned potential proposes how the ions follow a strain or a field, and directions in which it slides are pinned. That can leave one cell's modulus a fifth too high. The moduli are Voigt's averages, an upper bound. Neighbours are counted within 1.32 times the cation's usual distance to its three nearest anions, and their means are over the cations. The mean bond length averages each kind of bond's median. The formation energy is from the elements' crystals and molecules, whose runs had their own cutoff and k-meshes, with no correction. The electrons' responses are plain r²SCAN's. The spectrum is of independent electrons on a finer mesh, with the empty bands raised by HSE06's shift. Tauc's line is fitted where α is 30,000 to 200,000 per cm, and no gap is given where it ends well below the cells' lowest transitions. The index is at 633 nm, from ε∞ in a finite field, with that spectrum's dispersion.", "check_against_measurements": {"summary": "Against measurements on dense films and bulk glasses of oxides and oxynitrides, this method's mean error, and its root-mean-square error in a change, were: density 1% low and 5% (45 cases); Young's modulus 18% low and 21% (29 cases); index 1% high and 3% (34 cases); dielectric constant κ 3% low and 37% (76 cases); Tauc gap 13% low and 23% (31 cases, and 1 with no value). Over amorphous materials of all sorts, they were 1% high and 2% for 50 bond lengths, and 1% high and 13% for 53 coordination numbers. No formation energy or thermal conductivity was compared.", "properties": {"density": {"bar": "met", "least_change_taken_as_resolved": "12%"}, "Young's modulus": {"bar": "missed, with an error in a change of 21% (23% among films), against a bar of 11% and 64% for predicting no change", "least_change_taken_as_resolved": "26%"}, "refractive index": {"bar": "missed, with an error in a change of 4.1% among films, against a bar of 3.5% and 19% for predicting no change", "least_change_taken_as_resolved": "7%"}, "dielectric constant κ": {"bar": "missed, with an error in a change of 37% (45% among films), against a bar of 15% and 90% for predicting no change", "least_change_taken_as_resolved": "45%"}, "Tauc gap": {"bar": "missed, with an error in a change of 23%, against a bar of 9% and 39% for predicting no change", "least_change_taken_as_resolved": "26%"}, "mean bond length": {"bar": "missed, with an error in a change of 2.7% among films, against a bar of 2% and 22% for predicting no change", "least_change_taken_as_resolved": "4%"}, "mean coordination number": {"bar": "missed, with an error in a change of 13% (15% among films), against a bar of 10% and 69% for predicting no change", "least_change_taken_as_resolved": "17%"}}}, "atoms_in_the_cell": {"B": 10, "O": 63, "Si": 24}, "density_g_per_cm3": 2.137, "youngs_modulus_gpa": 54.083, "mean_coordination": 3.676, "mean_bond_length_angstrom": 1.56, "formation_energy_ev_per_atom": -2.85, "static_dielectric_constant": 3.705, "refractive_index": 1.463, "tauc_gap_ev": 8.448, "bulk_modulus_gpa": 30.029, "shear_modulus_gpa": 22.538, "electronic_dielectric_constant": 2.12, "hse06_gap_between_levels_at_gamma_ev": 7.114, "failures": [], "structure_from_the_learned_potential": {"cubic_cell_side_angstrom": 11.166, "positions_angstrom": {"B": [[3.156, 10.355, 5.592], [8.487, 1.024, 1.617], [7.978, 2.402, 3.594], [7.22, 6.21, 9.941], [3.463, 8.694, 10.526], [0.102, 6.199, 5.687], [7.781, 1.341, 5.65], [8.532, 2.149, 10.698], [10.909, 6.677, 0.82], [2.116, 2.988, 4.898]], "O": [[1.866, 5.45, 8.836], [0.096, 0.409, 4.468], [4.666, 1.345, 7.588], [2.208, 2.579, 3.599], [0.156, 1.068, 1.957], [10.72, 4.473, 9.148], [11.124, 7.103, 8.471], [0.68, 9.521, 9.263], [0.31, 7.55, 11.084], [4.527, 1.567, 2.86], [3.529, 9.059, 5.441], [7.528, 9.955, 10.727], [10.972, 0.68, 7.081], [4.84, 4.101, 2.205], [10.056, 9.488, 6.453], [4.865, 1.117, 10.146], [2.771, 9.829, 10.815], [4.067, 0.191, 5.361], [2.902, 7.719, 9.76], [5.459, 7.68, 6.62], [1.037, 6.342, 4.685], [9.07, 10.718, 8.634], [7.8, 11.056, 1.999], [7.812, 5.721, 8.996], [3.733, 6.552, 4.838], [6.419, 1.413, 5.672], [4.731, 6.645, 1.592], [10.738, 7.087, 2.117], [2.527, 4.251, 5.18], [9.462, 8.665, 3.931], [8.692, 2.04, 2.495], [0.824, 0.523, 10.696], [6.578, 8.65, 1.633], [10.505, 5.425, 0.472], [2.315, 0.032, 3.038], [5.948, 10.235, 6.771], [1.606, 2.173, 5.871], [8.42, 0.387, 6.347], [9.03, 3.404, 10.728], [6.743, 2.955, 3.471], [3.278, 2.972, 9.25], [3.346, 4.802, 0.184], [2.5, 1.848, 1.129], [0.281, 9.638, 2.59], [5.522, 3.684, 10.315], [2.657, 5.472, 2.724], [6.673, 6.74, 11.001], [8.499, 2.163, 4.83], [0.394, 3.065, 0.12], [9.189, 8.979, 1.362], [6.254, 2.113, 1.041], [0.286, 5.268, 6.681], [2.609, 0.347, 8.854], [7.209, 8.764, 8.422], [9.431, 8.458, 9.8], [4.732, 8.573, 10.986], [7.8, 8.383, 5.879], [4.33, 5.547, 9.035], [3.01, 7.176, 7.249], [1.909, 10.647, 6.034], [10.135, 6.956, 5.729], [8.998, 1.144, 0.347], [7.429, 1.89, 9.92]], "Si": [[5.299, 0.489, 6.368], [9.656, 10.906, 7.139], [1.697, 10.622, 9.883], [5.585, 2.7, 2.39], [4.042, 4.236, 9.971], [0.353, 5.549, 8.269], [0.876, 0.719, 5.865], [0.938, 1.663, 0.66], [8.292, 9.503, 9.378], [7.756, 9.669, 1.141], [6.62, 8.767, 6.912], [6.003, 2.169, 10.61], [10.476, 4.111, 10.701], [3.069, 6.509, 8.704], [2.939, 1.488, 2.66], [3.958, 7.627, 6.022], [11.006, 8.178, 9.658], [9.372, 8.357, 5.509], [5.659, 7.651, 0.746], [3.87, 5.262, 1.661], [10.231, 8.575, 2.524], [3.804, 1.445, 8.947], [0.674, 11.128, 3.025], [2.48, 5.647, 4.34]]}}, "structure_relaxed_by_dft": {"cubic_cell_side_angstrom": 11.164, "positions_angstrom": {"B": [[3.156, 10.347, 5.588], [8.507, 1.027, 1.608], [7.994, 2.402, 3.578], [7.241, 6.234, 9.936], [3.453, 8.695, 10.54], [0.096, 6.209, 5.686], [7.783, 1.35, 5.645], [8.535, 2.136, 10.683], [10.904, 6.673, 0.82], [2.127, 2.982, 4.899]], "O": [[1.853, 5.454, 8.835], [0.102, 0.403, 4.481], [4.661, 1.348, 7.574], [2.25, 2.562, 3.605], [0.167, 1.07, 1.966], [10.712, 4.459, 9.142], [11.109, 7.096, 8.468], [0.67, 9.518, 9.251], [0.304, 7.55, 11.079], [4.552, 1.532, 2.839], [3.514, 9.048, 5.429], [7.51, 9.947, 10.737], [10.976, 0.684, 7.104], [4.82, 4.074, 2.203], [10.038, 9.503, 6.459], [4.861, 1.118, 10.134], [2.752, 9.83, 10.819], [4.068, 0.186, 5.345], [2.899, 7.714, 9.771], [5.447, 7.683, 6.632], [1.037, 6.355, 4.685], [9.072, 10.72, 8.657], [7.806, 11.063, 2.003], [7.838, 5.744, 8.995], [3.734, 6.544, 4.841], [6.417, 1.408, 5.648], [4.747, 6.618, 1.586], [10.728, 7.089, 2.119], [2.514, 4.257, 5.172], [9.456, 8.677, 3.934], [8.712, 2.051, 2.473], [0.815, 0.521, 10.695], [6.574, 8.646, 1.654], [10.503, 5.419, 0.471], [2.322, 0.014, 3.046], [5.935, 10.238, 6.775], [1.61, 2.169, 5.873], [8.415, 0.42, 6.387], [9.029, 3.394, 10.737], [6.754, 2.946, 3.453], [3.272, 2.974, 9.234], [3.345, 4.795, 0.178], [2.509, 1.829, 1.13], [0.278, 9.636, 2.589], [5.522, 3.681, 10.296], [2.652, 5.477, 2.718], [6.677, 6.767, 10.985], [8.517, 2.149, 4.814], [0.405, 3.064, 0.117], [9.183, 8.979, 1.362], [6.269, 2.116, 1.023], [0.272, 5.267, 6.675], [2.603, 0.346, 8.849], [7.204, 8.767, 8.425], [9.419, 8.452, 9.805], [4.72, 8.576, 11.01], [7.787, 8.39, 5.876], [4.322, 5.549, 9.024], [3.001, 7.185, 7.251], [1.915, 10.646, 6.054], [10.129, 6.971, 5.733], [9.003, 1.125, 0.328], [7.43, 1.879, 9.899]], "Si": [[5.296, 0.494, 6.354], [9.65, 10.919, 7.158], [1.687, 10.62, 9.876], [5.593, 2.684, 2.379], [4.041, 4.236, 9.957], [0.34, 5.54, 8.263], [0.879, 0.716, 5.882], [0.943, 1.661, 0.662], [8.282, 9.504, 9.388], [7.746, 9.671, 1.155], [6.61, 8.771, 6.916], [6.008, 2.165, 10.592], [10.473, 4.104, 10.699], [3.056, 6.514, 8.706], [2.961, 1.465, 2.659], [3.95, 7.624, 6.02], [10.994, 8.175, 9.653], [9.362, 8.368, 5.512], [5.66, 7.65, 0.754], [3.866, 5.249, 1.658], [10.223, 8.577, 2.526], [3.798, 1.445, 8.934], [0.68, 11.123, 3.034], [2.475, 5.651, 4.336]]}}, "run_times": ["melt and quench on the learned potential PET-MAD-S 1.6, 6 runs (97 to 102 atoms): 3,281 to 6,959 s each on 4 vCPUs (AMD EPYC, Intel Xeon).", "r²SCAN+rVV10 relaxation in VASP, 6 runs (97 to 102 atoms): 223 to 383 s each on 16 vCPUs (AMD EPYC, Intel Xeon).", "r²SCAN response to a field in VASP, 4 runs (97 atoms): 559 to 1,445 s each on 16 vCPUs (AMD EPYC, Intel Xeon).", "r²SCAN response to a field in VASP (again, by damped steps, as the Born charges had missed their sum rule), 3 runs (97 atoms): 922 to 2,147 s each on 16 vCPUs (AMD EPYC, Intel Xeon).", "r²SCAN+rVV10 force constants in VASP, 4 runs (97 atoms): 377 to 659 s each on 16 vCPUs (AMD EPYC, Intel Xeon).", "r²SCAN+rVV10 elastic constants in VASP, 5 runs (97 to 102 atoms): 643 to 1,314 s each on 16 vCPUs (AMD EPYC, Intel Xeon).", "HSE06 levels in VASP, 4 runs (97 atoms): 81 to 156 s each on 16 vCPUs (AMD EPYC, Intel Xeon).", "r²SCAN optical spectrum in VASP, 4 runs (97 atoms): 311 to 450 s each on 16 vCPUs (Intel Xeon).", "r²SCAN+rVV10 elastic constants in VASP, with no result: 606 s on 16 vCPUs (Intel Xeon)."]}